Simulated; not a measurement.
{"formula": "BaTiO3", "space_group": "Pm-3m", "property": "the cohesive energy", "method": {"name": "diffusion Monte Carlo on cohesion, starting from the crystal as relaxed in r²SCAN", "program": "QMCPACK 4.4.0; Quantum ESPRESSO 7.5", "as_run": ["QMCPACK calculated the energy by diffusion Monte Carlo, with the nodes of LDA's orbitals, for the structure that r²SCAN relaxed, and moved no atom."], "by_quantity": ["cohesive energy: diffusion Monte Carlo"], "in_general": "Fixed-node diffusion Monte Carlo on LDA's orbitals with ccECP pseudopotentials, extrapolated from two supercells and two time steps, without vibrations or spin–orbit coupling. In our tests this set-up missed twelve simple crystals' measurements without zero-point energy (Goldzak et al., 2022) by 0.05 eV per atom on average and 0.12 at most. r²SCAN's average was 0.06. This set-up missed some compounds of Ti or later groups' metals by up to 0.8. Quantum ESPRESSO gives the crystal's orbitals and size corrections, and QMCPACK its energy. The free atoms are QMCPACK's on PySCF's orbitals, or PySCF's alone for H, Li, Be, Na and Mg. Our own scripts extrapolate the energies.", "caveats": ["In our tests, compounds of Ti were bound too weakly, by up to 0.8 eV for each such atom, so the cohesive energy of BaTiO₃ may be up to 0.16 eV per atom too low, beyond its error.", "The error is that of the walks' statistics and of the extrapolation from two supercells to an endless crystal, with an allowance for the fixed nodes and the pseudopotentials. That allowance, 0.06 eV per atom, mostly cancels between two forms of one formula. But a run scatters by about 0.02, or about its statistical error where that is larger, and such scatter doesn't cancel."]}, "notes": ["QMCPACK calculated the energy by diffusion Monte Carlo, with the nodes of LDA's orbitals, for the structure that r²SCAN relaxed, and moved no atom.", "The error is that of the walks' statistics and of the extrapolation from two supercells to an endless crystal, with an allowance for the fixed nodes and the pseudopotentials. That allowance, 0.06 eV per atom, mostly cancels between two forms of one formula. But a run scatters by about 0.02, or about its statistical error where that is larger, and such scatter doesn't cancel. The statistical error is a chosen aim, which longer walks would lower."], "caution": "Some of these results are doubtful; see the notes after them.", "structure": {"cell": {"a": 3.994}, "sites": [["Ba", "1a", 0, 0, 0], ["Ti", "1b", 0.5, 0.5, 0.5], ["O", "3c", 0, 0.5, 0.5]], "relaxed_in": "r²SCAN", "starting_structure": "a calculated one from the Materials Project"}, "values": {"cohesive_energy_by_diffusion_Monte_Carlo_in_eV_per_atom": 6.1, "correction_by_diffusion_Monte_Carlo_to_the_cohesive_energy_in_eV_per_atom": null}, "notes_on_the_results": {"notes": ["Cohesive energy by diffusion Monte Carlo: 6.10 ± 0.08 eV per atom, from free atoms with the same pseudopotentials, without zero-point motion.", "r²SCAN itself gives 6.45 eV per atom. The difference, −0.35, doesn't count as a correction, since this set-up may have a larger error for such a compound.", "The walks were in supercells of 10 and 30 atoms at a time step of 0.025 Ha⁻¹, and in the smaller at 0.05 too. Their cohesive energies were first corrected in LDA, by −0.072 and −0.044 eV per atom for their k-points, and by −0.839 and −0.280 for their size, after Kwee, Zhang and Krakauer (2008). The extrapolation to an endless crystal then changes the larger's by +0.008, and that to no time step by −0.107. The walks' statistics alone give an error of 0.042. In our tests, compounds of Ti were bound too weakly, by up to 0.8 eV for each such atom, so the cohesive energy of BaTiO₃ may be up to 0.16 eV per atom too low, beyond its error."], "on_the_method": {"uncertainty_of_the_calculation": {"cohesive energy": "0.08 eV per atom"}}}, "run_times": {"this_calculation": ["Quantum ESPRESSO, LDA ground states without and with the KZK finite-size correction (5 atoms, 6×6×6 k-mesh, 500 Ry cutoff): 2.6 min on 16 vCPUs (AMD EPYC)."]}}